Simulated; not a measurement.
{"property": "migration barrier, by several methods", "host": "InGaZnO4", "host_structure": "ordered crystalline", "defect": "interstitial F", "charge": -1, "unpaired_electrons": 0, "definition": "The highest point of the lowest path that was found on which the guest can travel without end in at least one direction, counted from the defect's lowest form (a form is a relaxed local minimum), at a fixed charge and spin. As for diffusion in equilibrium, the path needn't pass through that form, though a guest that starts there has to get out of it first. The guest may take a host atom's site while that atom stays beside it (within 3.3 Å for the lowest form, unless the path has a lower one, and about 4.6 Å on the way, or 0.3 Å more in the larger cell). It leaves out the energy to form the defect, and any trapping at others. That path is r²SCAN's, for travel along [0 1 0]. A rough first look in r²SCAN tried the charges +1 and −1. This one was taken as the lowest of those over part of the gap. It needn't be the stable one at a given Fermi level.", "in_every_method": "The structures are r²SCAN's, in fixed supercells on the host's r²SCAN lattice, and the other methods' values are at those. A method shares the doubts of those that it builds on. There is no zero-point, thermal or spin–orbit term, and the two functionals have no added dispersion term. The values are for supercells with no spin polarisation, and a state with opposite moments on two parts of the defect can be lower. A charged cell has a uniform background, and no correction, which would nearly cancel in a barrier.", "check_against_measurements": "The only measured barriers of interstitials in oxides were of H, Li and He in TiO₂, SnO₂ and In₂O₃. The methods agreed far better with each other than with those. The search can miss a lower form or path, which no later method would mend, and a measured barrier can include trapping or be along a harder direction.", "methods": [{"method": "r²SCAN", "program": "dft", "how": "Plane-wave PAW DFT, on the host's r²SCAN lattice, with the supercell fixed and all atoms free. Forms were relaxed from many starts and joined by climbing-image elastic bands, in r²SCAN at 420 eV, in 84 sites with one mean-value k-point. The search then went on from its low forms and hops in 252 sites with one mean-value k-point. In all it took 117 relaxations and 78 bands in r²SCAN. r²SCAN's barrier is from single points on the deciding structures, at 520 eV with 2×2×2 k-points. Those runs were made earlier, and aren't among the times below.", "known_error": "It missed 5 measured barriers in oxides by 0.42 eV on average (at worst 1.16 too low).", "barrier_eV": 0.99}, {"method": "HSE06", "program": "dft", "how": "r²SCAN's value, plus the change from r²SCAN to HSE06 in self-consistent single points, in 84 sites at 520 eV with one mean-value k-point.", "known_error": "It missed 5 measured barriers in oxides by 0.44 eV on average (at worst 1.17 too low).", "barrier_eV": 1.02}, {"method": "RPA+ on r²SCAN's orbitals", "program": "dft", "how": "r²SCAN's value, plus the change from r²SCAN to exact exchange with random-phase correlation and a local short-range correction, evaluated once on r²SCAN's orbitals. That is for the whole cell of 84 sites at 500 eV, without the cores' correlation, at the one k-point (½, ½, 0).", "known_error": "It missed 5 measured barriers in oxides by 0.47 eV on average (at worst 1.16 too low). Another k-point moved its change by up to 0.24 eV in a test with a small gap, and by 0.03 or less in four others.", "barrier_eV": 1.06, "each_run_with_its_scf": ["20.4 minutes on 32 vCPUs, with 21 GiB", "23.8 minutes on 32 vCPUs, with 21 GiB"]}, {"method": "RPA+ on HSE06's orbitals", "program": "dft", "how": "HSE06's value, plus the change from HSE06 to exact exchange with random-phase correlation and a local short-range correction, evaluated once on HSE06's orbitals. That is for the whole cell of 84 sites at 500 eV, without the cores' correlation, at the one k-point (½, ½, 0).", "known_error": "It missed 5 measured barriers in oxides by 0.47 eV on average (at worst 1.16 too low). Other k-points moved its change by up to 0.05 eV in five hops in Si and Ge.", "barrier_eV": 1.07, "each_run_with_its_scf": ["32.7 minutes on 32 vCPUs, with 36 GiB", "28.2 minutes on 32 vCPUs, with 36 GiB"]}, {"method": "CCSD(T) embedded in RPA+", "program": "dft", "how": "The value in RPA+ on HSE06's orbitals, plus the change when coupled cluster with singles, doubles and perturbative triples replaces it for 66 electrons on and around 1 F, 1 O, 3 Ga and 2 Zn, in the same cell and at the same k-point. It keeps about 8 to 11 virtual natural orbitals for each occupied one, with an MP2 correction for more. The rest of the crystal stays in RPA+.", "known_error": "It missed 5 measured barriers in oxides by 0.46 eV on average (at worst 1.13 too low). A larger region or more virtual orbitals moved it by up to 0.03 eV in five simple closed-shell hops.", "barrier_eV": 1.07, "each_run_with_its_scf_and_rpa": ["78.0 minutes on 32 vCPUs, with 42 GiB", "82.0 minutes on 32 vCPUs, with 42 GiB"]}], "warnings_in_those_runs": {"correlation_precision": "With these settings, the correlated method runs partly below double precision."}, "structures": {"about": "r²SCAN's places in the smaller cell, in Å, of the atoms near the change, at the minimum and then at the saddle, where like atoms are paired by nearness. The saddle needn't lie beside the minimum, so the arrows needn't show a single hop, and an atom's periodic image may be nearer to the guest than the place that is shown. A star marks CCSD(T)'s region.", "unit_cell_ang": [[5.758, 0.0, 0.0], [0.0, 3.296, 0.0], [-2.003, 0.0, 8.598]], "supercell_ang": [[3.755, 0.0, 8.598], [-5.758, 9.887, 0.0], [-5.758, -9.887, 0.0]], "atoms": ["F* 0.00 0.00 0.00 → 2.53 -0.68 -0.09", "O* 2.16 0.00 -1.09 → 0.75 0.04 -1.57", "Ga* 3.93 0.00 -0.67 → 4.16 -0.03 -0.54", "Ga* 2.03 0.00 -3.11 → 1.81 -0.01 -3.10", "Zn* 0.96 1.64 -0.63 → 0.86 1.65 -0.62", "Zn* 0.96 -1.64 -0.63 → 0.83 -1.68 -0.63", "Ga* -1.83 0.00 -0.70 → -1.87 0.01 -0.75", "O -1.11 1.80 -1.03 → -1.13 1.74 -0.90", "O -1.11 -1.80 -1.03 → -1.15 -1.73 -0.91", "O 3.85 0.00 1.27 → 4.18 0.08 1.40", "O -2.05 0.00 1.27 → -1.90 0.00 1.24", "O 0.98 -1.74 1.40 → 0.83 -1.70 1.38", "O 0.98 1.74 1.40 → 0.94 1.62 1.32", "In 1.90 0.00 2.37 → 1.96 -0.03 2.25", "O 1.07 -1.64 -2.94 → 1.04 -1.81 -3.26", "O 1.07 1.64 -2.95 → 1.06 1.80 -3.36", "O 3.91 0.00 -2.97 → 3.66 0.00 -2.58", "O 4.81 -1.64 -0.90 → 4.91 -1.70 -0.92", "O 2.00 -3.29 -1.01 → 1.97 -3.27 -1.05", "Zn -0.93 1.70 -3.19 → -0.91 1.65 -3.20", "Zn -0.93 -1.69 -3.19 → -0.92 -1.66 -3.21", "Ga 3.84 -3.25 -0.69 → 3.82 -3.24 -0.69", "O -1.90 0.00 -2.87 → -1.94 0.00 -2.84", "In -0.97 -1.64 2.31 → -0.99 -1.64 2.43", "In -0.97 1.64 2.31 → -0.96 1.63 2.38", "O 4.81 1.64 -0.90 → 4.84 1.67 -0.90", "O 3.84 -3.28 1.25 → 3.85 -3.25 1.25", "O 2.00 3.29 -1.01 → 1.98 3.21 -1.04"]}, "run_times": ["r²SCAN single point, in the DFT code, 2 runs (85 atoms): 11 s each on 16 vCPUs (AMD EPYC).", "HSE06 single point, in the DFT code, 2 runs (85 atoms): 53 s each on 16 vCPUs (AMD EPYC).", "RPA+ single point on r²SCAN's orbitals, in the DFT code, 2 runs (85 atoms): 1,224 to 1,428 s each on 32 vCPUs (AMD EPYC).", "RPA+ single point on HSE06's orbitals, in the DFT code, 2 runs (85 atoms): 1,697 to 1,967 s each on 32 vCPUs (AMD EPYC).", "CCSD(T) within RPA+ single point on HSE06's orbitals, in the DFT code, 2 runs (85 atoms): 4,682 to 4,924 s each on 32 vCPUs (AMD EPYC)."]}